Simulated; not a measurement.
{"formula": "Ba2TbRuO6", "space_group": "Fm-3m", "property": "refractive index and optical absorption", "method": {"name": "r²SCAN by independent particles, moved to HSE06's gap, without excitons, local fields, phonons or spin–orbit coupling", "program": "our DFT code", "known_error": "We have no test on magnets or with 4f electrons held in the core, and in our tests on 54 other crystals with direct gaps over 1.2 eV, it missed the refractive index measured below the gap by 3% on average."}, "notes": ["The onsets share the error of HSE06's gap. In our one test on a magnet of a 4d or 5d metal HSE06's gap was about 2 eV wider than the measured one, and in 44 magnetic insulators of 3d metals it missed by 0.7 eV on average.", "The remaining notes are on the crystal's structure and ground state.", "Tb is calculated as trivalent, with its 4f electrons held in the core, so their moment and levels are left out. Its PAW file is pslibrary's, regenerated with an added f projector that was set by agreement with VASP.", "Tb's filled 4f level can really lie above the anions' bands, and narrow the gap greatly.", "r²SCAN can choose the wrong magnetic order, or give one to a crystal that really has none."], "caution": "Some of these results are doubtful; see the notes after them.", "values": {"refractive_index_at_long_wavelengths": 2.26, "electronic_permittivity": 5.1, "refractive_index_at_589_nm": 2.4, "abbe_number": null, "onset_of_direct_absorption_at_1_per_μm_eV": 2.93, "onset_above_band_gap_eV": 0.72, "onset_of_direct_absorption_at_10_per_μm_eV": 3.02, "direct_absorption_at_589_nm_per_μm": 0, "efficiency_of_an_ideal_solar_cell_0.5_μm_thick_by_direct_absorption_percent": 5.5}, "structure": {"cell": {"a": 8.376}, "sites": [["Ba", "8c", 0.25, 0.25, 0.25], ["Tb", "4a", 0, 0, 0], ["Ru", "4b", 0.5, 0.5, 0.5], ["O", "24e", 0.2665, 0, 0]], "relaxed_in": "r²SCAN", "starting_structure": "a calculated one from the Alexandria database"}, "ground_state": {"method": "r²SCAN", "program": "our DFT code", "energy_above_hull_meV_per_atom": 0, "magnetic_order_without_4f_moments": "antiferromagnetic"}, "notes_on_the_results": {"notes": ["Every transition is moved up by 1.24 eV, which makes the least direct gap 2.38 eV, as in HSE06. The band gap in HSE06 is 2.21 eV, and without phonons nothing is absorbed between the two.", "The transition across r²SCAN's least direct gap is weak: its Kane energy 2|p|²/m is 0.02 eV, as a mean over polarisations. That is summed over the 2 transitions within about 0.03 eV of the lowest. The first transition at that point whose mean Kane energy is 1 eV or more lies 1.90 eV higher.", "Direct absorption that is under 1 per μm, but can still matter in a thick piece, begins at the least direct gap of 2.38 eV.", "The polarisations' onsets lie close together: their spread, from where one reaches 1 per μm to where all do, is 0.06 eV.", "Up to 9 eV, the mean ε₂, smoothed by 0.1 eV, has peaks of 5.3 at 3.1 eV, 6.8 at 4.5 eV and 7.3 at 8.5 eV.", "The mean index rises by 0.1706 from 656 to 486 nm, for an Abbe number of 8.2, which doesn't count, since the crystal absorbs at or near those wavelengths.", "Sunlight (AM1.5G) offers 10.5 mA/cm² above the band gap of 2.21 eV, of which a film 500 nm thick on a mirror, with no reflection at its front, absorbs 3.2 by direct transitions. With only the radiative loss of a perfect absorber with that gap, a film's efficiency would be 5.5%. That is as uncertain as the absorption near the edge.", "The shift exceeds the gap that it corrects, so the strength of the absorption near the edge is uncertain. Where that absorption is strong, the index is uncertain too, even at long wavelengths. In a magnet one shift for all transitions is crude, and those within an ion's own shell, which colour many such crystals, are missing. Its magnetic order, with its orbitals, has less symmetry than the given structure, and so adds to any difference between polarisations. Domains, or warmth, would average that part out. The 4f electrons of Tb are held in the core, so every transition from or to them is missing, and the real crystal can absorb light below these onsets.", "The order of its spins splits polarisations that the given structure makes alike, so the spread of the onsets is unsure, and the birefringence may owe something to that order.", "The remaining notes are on the crystal's structure and ground state.", "Without a U, the gap in r²SCAN of a compound with moments on an open d shell can be several times too narrow.", "The ground state leaves out spin–orbit coupling, which is strong on Ru, and can change or remove the moments, and with them the order and any gap."]}, "run_times": {"this_property": ["Our DFT code, HSE06 single point (20 atoms, 32 k-points, spin-polarised): 1.9 min on 16 vCPUs (Intel Xeon).", "Our DFT code, r²SCAN single point with independent-particle optics (20 atoms, 150 k-points, 75-point k-mesh for the optics, 186 bands, k·p interpolation between the k-points, spin-polarised): 62 s on 16 vCPUs (Intel Xeon).", "Our DFT code, r²SCAN single point with independent-particle optics (20 atoms, 150 k-points, 1 k-point for the optics, 67 empty bands, spin-polarised): 37 s on 16 vCPUs (Intel Xeon).", "Together these used 58 vCPU-minutes."]}}